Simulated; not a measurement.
{"material": "amorphous Ta₂Zr₂O₉ on InAlAs₂", "family": "amorphous insulators on silicon, germanium and other cubic channels", "design": {"channel": "InAlAs2", "host": "Ta", "guest": "Zr", "share": 0.5, "nitrogen": 0}, "what": "one periodic stack of amorphous Ta₂Zr₂O₉ and InAlAs₂(001), with two interfaces", "formula": "Al24In24Ta20Zr20As40O102", "method": "A stack is periodic, with two abrupt interfaces on InAlAs₂(001), and has no native oxide, interlayer, hydrogen or fixed charge. Both of the channel's faces end in Al and In. The insulator has just enough extra anions to take the electrons of the faces' cut bonds. The channel is an unstrained, ordered cell of eight atoms, and not a random alloy. The insulator was melted and quenched between the faces by the learned potential PET-MAD, with every mass set to 25 u, under restraints that keep the channel whole, its back bonds free of anions, the anions apart and the film unpolarised. Then r²SCAN relaxed it for up to about eight steps at one k-point, with the channel's inner planes held, and lined up the two sides by the potentials at their atoms. The insulator's edges are medians over 6 cells of the glass alone, which PET-MAD quenched and r²SCAN relaxed. They are from PBE0 with 1/ε∞ of exact exchange, in one snapshot of PET-MAD's zero-point and 300 K vibrations. The channel's edges are HSE06's at r²SCAN's lattice, with the valence edge raised as spin–orbit coupling raises r²SCAN's. The code is our DFT code, but for the channel's lattice and spin–orbit shift and the glass's ε∞, which are VASP's.", "check_against_measurements": {"summary": "This method failed its check, against internal photoemission from one group on 12 channels and photoemission from seven groups on silicon. Between channels, a change in the insulator's conduction edge over the channel's valence edge was 0.68 eV off (root mean square), where 0.5 was allowed and predicting no change gives 0.70. A change of insulator was 0.69 eV off for electrons, against 0.64, and 0.87 for holes, against 0.92. Without silica, both were about twice as far off as predicting no change. Against internal photoemission, the conduction edges of insulators other than silica lay 0.5 eV too low on silicon, on average, and 0.5 eV too high on germanium. Barriers for holes were 0.7 eV too high on average, and Al₂O₃'s and HfO₂'s on silicon 0.9 to 2.3 eV too high. Nine of the alloy channels weren't compared, SiGe among them. The channel's gap, which the barrier for electrons subtracts, is unchecked, as are the density, the permittivity and the bonds.", "properties": {}}, "caveats": ["The potential feels no long-range field, and it sets where the ions near the interface end up, and so the interface's dipole. Melting eight pairs again in r²SCAN moved their mean barriers by up to 0.7 eV, and the standard errors leave that out.", "A stack has a gap if r²SCAN gives it over 0.3 eV at its one k-point. The others are averaged in, and the mean is unsound if they are the majority.", "By our own rule, a cell is partly crystallised if its cations' strongest Bragg peak is over half a perfect crystal's. Glassy ones have 0.15 to 0.4 of it, and some lie between.", "The hybrid's gaps of these glasses can miss those of real films by about 2 eV either way. Silica's is 9.9 eV against a measured 8.9 (Afanas'ev and Stesmans, 2000)."], "this_stack": {"electron_barrier_ev": 1.522, "hole_barrier_ev": 2.667, "r2scan_gap_at_one_k_point_ev": 1.835}, "mean_of_all_stacks": {"electron_barrier_ev": 1.15, "hole_barrier_ev": 3.04, "percent_with_a_gap": 100.0}, "partly_crystallised": false, "strongest_bragg_peak_of_the_cations": 0.221, "mean_atom_of_the_channel_faces": {"bonds_to_insulator_anions": 2.125, "bonds_to_insulator_cations": 0.062, "bonds_along_the_face": 0.0, "share_with_under_four_bonds": 0.0}, "largest_force_left_ev_angstrom": 0.131, "quench_ps": 13.8, "structure_from_learned_potential": {"lattice_angstrom": [[11.771, 0.0, 0.0], [0.0, 11.771, 0.0], [0.0, 0.0, 31.555]], "sites_fractional": [["Al", 0.0249, 0.9907, 0.4801], ["In", 0.222, 0.2256, 0.4533], ["Al", 0.0027, 0.5274, 0.4631], ["In", 0.2292, 0.7181, 0.4658], ["Al", 0.4847, 0.9959, 0.4759], ["In", 0.8095, 0.2968, 0.4617], ["Al", 0.456, 0.4533, 0.4622], ["In", 0.7364, 0.7492, 0.4683], ["As", 0.1006, 0.3816, 0.4174], ["As", 0.3901, 0.1168, 0.4195], ["As", 0.1125, 0.8698, 0.4215], ["As", 0.3871, 0.619, 0.4219], ["As", 0.6168, 0.368, 0.4231], ["As", 0.9031, 0.1314, 0.4182], ["As", 0.5984, 0.8737, 0.4231], ["As", 0.8809, 0.6432, 0.4171], ["Al", 0.9979, 0.2519, 0.3699], ["In", 0.2474, 0.9941, 0.374], ["Al", 0.0021, 0.756, 0.3717], ["In", 0.2487, 0.4984, 0.373], ["Al", 0.5028, 0.2467, 0.3736], ["In", 0.7498, 0.005, 0.3773], ["Al", 0.4989, 0.7482, 0.3735], ["In", 0.7475, 0.5028, 0.3746], ["As", 0.1142, 0.125, 0.3264], ["As", 0.3858, 0.375, 0.3264], ["As", 0.1142, 0.625, 0.3264], ["As", 0.3858, 0.875, 0.3264], ["As", 0.6142, 0.125, 0.3264], ["As", 0.8858, 0.375, 0.3264], ["As", 0.6142, 0.625, 0.3264], ["As", 0.8858, 0.875, 0.3264], ["Al", 0.0, 0.0, 0.2798], ["In", 0.25, 0.25, 0.2798], ["Al", 0.0, 0.5, 0.2798], ["In", 0.25, 0.75, 0.2798], ["Al", 0.5, 0.0, 0.2798], ["In", 0.75, 0.25, 0.2798], ["Al", 0.5, 0.5, 0.2798], ["In", 0.75, 0.75, 0.2798], ["As", 0.1142, 0.375, 0.2331], ["As", 0.3858, 0.125, 0.2331], ["As", 0.1142, 0.875, 0.2331], ["As", 0.3858, 0.625, 0.2331], ["As", 0.6142, 0.375, 0.2331], ["As", 0.8858, 0.125, 0.2331], ["As", 0.6142, 0.875, 0.2331], ["As", 0.8858, 0.625, 0.2331], ["Al", 0.0, 0.25, 0.1865], ["In", 0.25, 0.0, 0.1865], ["Al", 0.0, 0.75, 0.1865], ["In", 0.25, 0.5, 0.1865], ["Al", 0.5, 0.25, 0.1865], ["In", 0.75, 0.0, 0.1865], ["Al", 0.5, 0.75, 0.1865], ["In", 0.75, 0.5, 0.1865], ["As", 0.1142, 0.125, 0.1399], ["As", 0.3858, 0.375, 0.1399], ["As", 0.1142, 0.625, 0.1399], ["As", 0.3858, 0.875, 0.1399], ["As", 0.6142, 0.125, 0.1399], ["As", 0.8858, 0.375, 0.1399], ["As", 0.6142, 0.625, 0.1399], ["As", 0.8858, 0.875, 0.1399], ["Al", 0.0065, 0.9973, 0.0945], ["In", 0.246, 0.2486, 0.0918], ["Al", 0.9985, 0.5073, 0.093], ["In", 0.2515, 0.7432, 0.0935], ["Al", 0.5027, 0.9991, 0.093], ["In", 0.7504, 0.2511, 0.0936], ["Al", 0.4966, 0.5036, 0.0956], ["In", 0.7479, 0.7543, 0.0922], ["As", 0.1103, 0.3847, 0.0464], ["As", 0.3817, 0.1148, 0.0471], ["As", 0.1204, 0.8725, 0.0491], ["As", 0.3855, 0.6185, 0.0463], ["As", 0.6179, 0.3903, 0.0519], ["As", 0.8925, 0.1247, 0.0505], ["As", 0.6202, 0.8823, 0.0437], ["As", 0.8836, 0.6322, 0.0426], ["Al", 0.9616, 0.2787, 0.0056], ["In", 0.2879, 0.9506, 0.0009], ["Al", 0.9792, 0.7834, 0.0018], ["In", 0.2831, 0.4634, 0.9989], ["Al", 0.509, 0.2496, 0.0122], ["In", 0.7598, 0.0135, 0.9992], ["Al", 0.5001, 0.7493, 0.0008], ["In", 0.7269, 0.5263, 0.9993], ["O", 0.4062, 0.6063, 0.8271], ["O", 0.7148, 0.5044, 0.7069], ["O", 0.7181, 0.284, 0.7425], ["O", 0.9187, 0.9096, 0.9777], ["O", 0.9085, 0.3959, 0.7259], ["O", 0.4122, 0.335, 0.9828], ["O", 0.4592, 0.5255, 0.9114], ["O", 0.0491, 0.2699, 0.9617], ["O", 0.8184, 0.0197, 0.6666], ["O", 0.6898, 0.4444, 0.5645], ["O", 0.9925, 0.3684, 0.8774], ["Zr", 0.4448, 0.6112, 0.6559], ["Zr", 0.4267, 0.3124, 0.7921], ["O", 0.1916, 0.4569, 0.8467], ["O", 0.5677, 0.7173, 0.6738], ["Zr", 0.0748, 0.7437, 0.5498], ["O", 0.3499, 0.7048, 0.6128], ["Zr", 0.9139, 0.0394, 0.8365], ["O", 0.1369, 0.6973, 0.8286], ["O", 0.1187, 0.6256, 0.5922], ["O", 0.4785, 0.1622, 0.8152], ["O", 0.2646, 0.2138, 0.8122], ["O", 0.8907, 0.4497, 0.4881], ["O", 0.837, 0.2445, 0.6481], ["O", 0.093, 0.6194, 0.491], ["Zr", 0.5695, 0.6253, 0.7998], ["O", 0.5792, 0.7849, 0.8287], ["Ta", 0.982, 0.3074, 0.6793], ["O", 0.055, 0.0002, 0.6637], ["O", 0.3037, 0.3896, 0.7629], ["O", 0.0433, 0.3851, 0.7914], ["O", 0.938, 0.6102, 0.7605], ["Ta", 0.0363, 0.9279, 0.9318], ["Ta", 0.1604, 0.8598, 0.8231], ["O", 0.0889, 0.833, 0.6121], ["O", 0.9585, 0.5838, 0.8587], ["O", 0.0267, 0.9378, 0.8102], ["O", 0.222, 0.4082, 0.5624], ["O", 0.4077, 0.3738, 0.8576], ["O", 0.6863, 0.5935, 0.5004], ["O", 0.0035, 0.1889, 0.8201], ["Ta", 0.2441, 0.4615, 0.7135], ["O", 0.2716, 0.4148, 0.9302], ["O", 0.3042, 0.1059, 0.6635], ["O", 0.7487, 0.5275, 0.9313], ["O", 0.7848, 0.3054, 0.8946], ["O", 0.7772, 0.0981, 0.9411], ["O", 0.5915, 0.6465, 0.9784], ["O", 0.8, 0.7302, 0.6912], ["Zr", 0.8849, 0.5738, 0.7038], ["O", 0.7039, 0.6746, 0.765], ["Zr", 0.2211, 0.0317, 0.5384], ["Ta", 0.7054, 0.8219, 0.5815], ["O", 0.9388, 0.9143, 0.7273], ["O", 0.8123, 0.3951, 0.8135], ["O", 0.0892, 0.9124, 0.5237], ["Ta", 0.43, 0.3351, 0.9194], ["O", 0.4376, 0.9741, 0.7219], ["O", 0.067, 0.2919, 0.6295], ["Ta", 0.8396, 0.0276, 0.7276], ["O", 0.0393, 0.753, 0.952], ["O", 0.8803, 0.989, 0.4943], ["Zr", 0.3553, 0.8236, 0.7268], ["Zr", 0.3906, 0.8159, 0.5645], ["O", 0.6227, 0.1796, 0.9896], ["O", 0.9141, 0.6863, 0.5393], ["O", 0.4929, 0.7059, 0.5295], ["Zr", 0.6123, 0.6138, 0.9127], ["Ta", 0.7299, 0.2467, 0.9457], ["O", 0.3008, 0.1936, 0.5278], ["O", 0.5012, 0.7438, 0.7509], ["O", 0.6974, 0.6625, 0.5787], ["O", 0.7905, 0.2013, 0.5173], ["O", 0.3366, 0.3685, 0.4762], ["Ta", 0.5752, 0.5814, 0.5445], ["Zr", 0.1834, 0.7046, 0.6478], ["O", 0.508, 0.988, 0.8743], ["Zr", 0.0796, 0.6584, 0.8976], ["O", 0.1471, 0.0871, 0.5892], ["O", 0.9734, 0.038, 0.8969], ["Ta", 0.6629, 0.7695, 0.7205], ["O", 0.483, 0.2548, 0.7313], ["O", 0.6084, 0.0538, 0.4975], ["Zr", 0.4536, 0.1176, 0.694], ["Ta", 0.6279, 0.8881, 0.8668], ["O", 0.7522, 0.0243, 0.5821], ["Ta", 0.5888, 0.3633, 0.6019], ["O", 0.4, 0.8355, 0.9783], ["O", 0.0237, 0.7037, 0.6778], ["O", 0.6591, 0.2252, 0.59], ["O", 0.7042, 0.9237, 0.7322], ["O", 0.3931, 0.1852, 0.9092], ["O", 0.6646, 0.5681, 0.8527], ["Ta", 0.1016, 0.3671, 0.9203], ["O", 0.297, 0.94, 0.5908], ["O", 0.3183, 0.6771, 0.6951], ["Zr", 0.3775, 0.0924, 0.8553], ["O", 0.7244, 0.8567, 0.5242], ["O", 0.1337, 0.346, 0.7054], ["O", 0.1656, 0.9878, 0.9531], ["O", 0.1719, 0.2468, 0.8861], ["Ta", 0.7378, 0.1306, 0.6316], ["O", 0.1273, 0.1004, 0.4864], ["O", 0.5476, 0.4496, 0.7736], ["O", 0.0862, 0.8396, 0.8838], ["O", 0.2646, 0.9612, 0.8471], ["O", 0.9523, 0.4574, 0.5732], ["O", 0.4779, 0.4626, 0.519], ["Zr", 0.0922, 0.4522, 0.6075], ["Ta", 0.6184, 0.3862, 0.7217], ["Zr", 0.9548, 0.8555, 0.6604], ["O", 0.8287, 0.3237, 0.9846], ["O", 0.0689, 0.5195, 0.9368], ["O", 0.2012, 0.5223, 0.6553], ["O", 0.4446, 0.3128, 0.584], ["O", 0.408, 0.4736, 0.6915], ["O", 0.8261, 0.1002, 0.7836], ["O", 0.769, 0.9529, 0.8521], ["Ta", 0.1323, 0.2894, 0.8302], ["O", 0.3824, 0.9501, 0.5125], ["Ta", 0.1975, 0.0021, 0.6384], ["O", 0.555, 0.8598, 0.5925], ["Zr", 0.8847, 0.2859, 0.7742], ["O", 0.2497, 0.6428, 0.8996], ["O", 0.5961, 0.3537, 0.6601], ["Ta", 0.3432, 0.3418, 0.5378], ["Zr", 0.8381, 0.5358, 0.5427], ["Zr", 0.0584, 0.5596, 0.7972], ["O", 0.9358, 0.176, 0.7186], ["O", 0.9662, 0.4706, 0.6586], ["Zr", 0.8298, 0.4584, 0.8693], ["O", 0.2488, 0.8684, 0.6732], ["O", 0.6426, 0.7866, 0.9118], ["O", 0.2511, 0.7524, 0.5311], ["O", 0.5165, 0.5278, 0.6019], ["Ta", 0.7542, 0.0517, 0.5215], ["O", 0.835, 0.8354, 0.6155], ["O", 0.6031, 0.111, 0.6627], ["O", 0.2401, 0.8434, 0.7719], ["O", 0.1685, 0.5657, 0.7474], ["Ta", 0.3298, 0.5325, 0.8695], ["O", 0.5851, 0.3245, 0.9281]]}, "structure_after_r2scan": {"lattice_angstrom": [[11.771, 0.0, 0.0], [0.0, 11.771, 0.0], [0.0, 0.0, 31.555]], "sites_fractional": [["Al", 0.0284, 0.9877, 0.4795], ["In", 0.2241, 0.2233, 0.4536], ["Al", 0.0064, 0.5269, 0.4627], ["In", 0.234, 0.7183, 0.4651], ["Al", 0.4888, 0.9935, 0.4747], ["In", 0.8124, 0.2958, 0.4619], ["Al", 0.4592, 0.4524, 0.4611], ["In", 0.7388, 0.7462, 0.467], ["As", 0.1029, 0.3789, 0.4179], ["As", 0.3922, 0.1174, 0.4197], ["As", 0.1153, 0.8678, 0.4212], ["As", 0.3902, 0.6183, 0.4213], ["As", 0.6194, 0.3645, 0.4232], ["As", 0.9054, 0.1299, 0.4186], ["As", 0.6007, 0.8713, 0.4222], ["As", 0.8831, 0.6415, 0.4168], ["Al", 0.9983, 0.2517, 0.3699], ["In", 0.2488, 0.9952, 0.3741], ["Al", 0.003, 0.7558, 0.3714], ["In", 0.249, 0.4984, 0.3732], ["Al", 0.5032, 0.2468, 0.3734], ["In", 0.7512, 0.0055, 0.3774], ["Al", 0.499, 0.7478, 0.3729], ["In", 0.7471, 0.5013, 0.3747], ["As", 0.1142, 0.125, 0.3264], ["As", 0.3858, 0.375, 0.3264], ["As", 0.1142, 0.625, 0.3264], ["As", 0.3858, 0.875, 0.3264], ["As", 0.6142, 0.125, 0.3264], ["As", 0.8858, 0.375, 0.3264], ["As", 0.6142, 0.625, 0.3264], ["As", 0.8858, 0.875, 0.3264], ["Al", 0.0, 0.0, 0.2798], ["In", 0.25, 0.25, 0.2798], ["Al", 0.0, 0.5, 0.2798], ["In", 0.25, 0.75, 0.2798], ["Al", 0.5, 0.0, 0.2798], ["In", 0.75, 0.25, 0.2798], ["Al", 0.5, 0.5, 0.2798], ["In", 0.75, 0.75, 0.2798], ["As", 0.1142, 0.375, 0.2331], ["As", 0.3858, 0.125, 0.2331], ["As", 0.1142, 0.875, 0.2331], ["As", 0.3858, 0.625, 0.2331], ["As", 0.6142, 0.375, 0.2331], ["As", 0.8858, 0.125, 0.2331], ["As", 0.6142, 0.875, 0.2331], ["As", 0.8858, 0.625, 0.2331], ["Al", 0.0, 0.25, 0.1865], ["In", 0.25, 0.0, 0.1865], ["Al", 0.0, 0.75, 0.1865], ["In", 0.25, 0.5, 0.1865], ["Al", 0.5, 0.25, 0.1865], ["In", 0.75, 0.0, 0.1865], ["Al", 0.5, 0.75, 0.1865], ["In", 0.75, 0.5, 0.1865], ["As", 0.1142, 0.125, 0.1399], ["As", 0.3858, 0.375, 0.1399], ["As", 0.1142, 0.625, 0.1399], ["As", 0.3858, 0.875, 0.1399], ["As", 0.6142, 0.125, 0.1399], ["As", 0.8858, 0.375, 0.1399], ["As", 0.6142, 0.625, 0.1399], ["As", 0.8858, 0.875, 0.1399], ["Al", 0.0075, 0.9959, 0.0942], ["In", 0.2468, 0.2479, 0.0923], ["Al", 0.0006, 0.5051, 0.0927], ["In", 0.252, 0.7426, 0.0935], ["Al", 0.5026, 0.9987, 0.0925], ["In", 0.7512, 0.2495, 0.0936], ["Al", 0.4968, 0.5031, 0.095], ["In", 0.7489, 0.7527, 0.0924], ["As", 0.1108, 0.3808, 0.0453], ["As", 0.3797, 0.1136, 0.0464], ["As", 0.1205, 0.8706, 0.0482], ["As", 0.3825, 0.6153, 0.0452], ["As", 0.6182, 0.3881, 0.0514], ["As", 0.8907, 0.1204, 0.05], ["As", 0.6193, 0.8783, 0.0431], ["As", 0.8835, 0.6289, 0.0426], ["Al", 0.9612, 0.2729, 0.0053], ["In", 0.2877, 0.9485, 0.9996], ["Al", 0.9805, 0.777, 0.0015], ["In", 0.2813, 0.4609, 0.9968], ["Al", 0.5077, 0.2484, 0.0119], ["In", 0.7629, 0.0038, 0.9984], ["Al", 0.4983, 0.7454, 0.0004], ["In", 0.7276, 0.5225, 0.9987], ["O", 0.4054, 0.5985, 0.8261], ["O", 0.7093, 0.4999, 0.7068], ["O", 0.7163, 0.2793, 0.7408], ["O", 0.9183, 0.9024, 0.9772], ["O", 0.9048, 0.3908, 0.7245], ["O", 0.4128, 0.3338, 0.9813], ["O", 0.4581, 0.5176, 0.9098], ["O", 0.0464, 0.2606, 0.9607], ["O", 0.8236, 0.0145, 0.6646], ["O", 0.6939, 0.4394, 0.5632], ["O", 0.9955, 0.3603, 0.8756], ["Zr", 0.4496, 0.6055, 0.6551], ["Zr", 0.4233, 0.3043, 0.7916], ["O", 0.1916, 0.4509, 0.8436], ["O", 0.569, 0.7161, 0.6723], ["Zr", 0.0793, 0.7405, 0.5485], ["O", 0.3545, 0.7001, 0.6124], ["Zr", 0.9085, 0.0318, 0.8357], ["O", 0.1338, 0.6895, 0.8278], ["O", 0.1197, 0.6228, 0.5917], ["O", 0.4712, 0.1529, 0.8144], ["O", 0.2588, 0.2074, 0.8105], ["O", 0.8941, 0.4492, 0.4876], ["O", 0.8375, 0.2406, 0.6468], ["O", 0.0973, 0.6194, 0.4902], ["Zr", 0.5701, 0.6161, 0.7991], ["O", 0.5745, 0.7771, 0.8278], ["Ta", 0.9835, 0.3045, 0.6783], ["O", 0.0616, 0.9965, 0.6632], ["O", 0.3041, 0.3814, 0.7601], ["O", 0.0398, 0.3767, 0.7898], ["O", 0.939, 0.6027, 0.7592], ["Ta", 0.0354, 0.9196, 0.9308], ["Ta", 0.1552, 0.8526, 0.8218], ["O", 0.0968, 0.8317, 0.6117], ["O", 0.957, 0.5748, 0.858], ["O", 0.0204, 0.929, 0.8091], ["O", 0.2223, 0.4062, 0.5604], ["O", 0.4049, 0.3663, 0.8563], ["O", 0.6893, 0.5901, 0.4991], ["O", 0.9992, 0.1804, 0.8195], ["Ta", 0.2468, 0.4608, 0.7125], ["O", 0.27, 0.4087, 0.9282], ["O", 0.3109, 0.096, 0.6626], ["O", 0.7475, 0.5245, 0.9304], ["O", 0.7872, 0.3008, 0.895], ["O", 0.7734, 0.0893, 0.9399], ["O", 0.5892, 0.6417, 0.9773], ["O", 0.7985, 0.7211, 0.6911], ["Zr", 0.8827, 0.5663, 0.7031], ["O", 0.7044, 0.6706, 0.7657], ["Zr", 0.2278, 0.0274, 0.537], ["Ta", 0.7111, 0.8194, 0.5807], ["O", 0.9402, 0.9098, 0.7258], ["O", 0.8094, 0.3867, 0.8131], ["O", 0.0942, 0.9091, 0.5229], ["Ta", 0.4313, 0.3292, 0.9183], ["O", 0.4404, 0.9634, 0.7226], ["O", 0.067, 0.288, 0.6281], ["Ta", 0.8403, 0.0226, 0.7257], ["O", 0.0373, 0.7455, 0.9511], ["O", 0.8845, 0.9855, 0.4946], ["Zr", 0.3544, 0.8144, 0.7265], ["Zr", 0.396, 0.8107, 0.5642], ["O", 0.6201, 0.1786, 0.9884], ["O", 0.9183, 0.6851, 0.5375], ["O", 0.4963, 0.702, 0.528], ["Zr", 0.6095, 0.6097, 0.9125], ["Ta", 0.7298, 0.2389, 0.9456], ["O", 0.3029, 0.1917, 0.5253], ["O", 0.5016, 0.7319, 0.7495], ["O", 0.7029, 0.6587, 0.5773], ["O", 0.7947, 0.1979, 0.5171], ["O", 0.34, 0.3678, 0.4746], ["Ta", 0.5791, 0.5786, 0.5436], ["Zr", 0.1864, 0.6986, 0.647], ["O", 0.4995, 0.9799, 0.8733], ["Zr", 0.0787, 0.6507, 0.8967], ["O", 0.1555, 0.0829, 0.5886], ["O", 0.9693, 0.027, 0.8954], ["Ta", 0.663, 0.7633, 0.7202], ["O", 0.4831, 0.2463, 0.7309], ["O", 0.6136, 0.051, 0.496], ["Zr", 0.4577, 0.1068, 0.6946], ["Ta", 0.6215, 0.8821, 0.8657], ["O", 0.7534, 0.0172, 0.5816], ["Ta", 0.5922, 0.3581, 0.6003], ["O", 0.3997, 0.8329, 0.9773], ["O", 0.0279, 0.7017, 0.6768], ["O", 0.6586, 0.2173, 0.5887], ["O", 0.7055, 0.918, 0.7301], ["O", 0.3935, 0.1792, 0.9088], ["O", 0.6649, 0.5609, 0.8525], ["Ta", 0.1007, 0.3575, 0.9197], ["O", 0.3028, 0.9346, 0.5898], ["O", 0.3186, 0.6655, 0.6947], ["Zr", 0.3706, 0.0859, 0.8554], ["O", 0.7275, 0.8523, 0.5233], ["O", 0.1333, 0.3466, 0.704], ["O", 0.1652, 0.9804, 0.9509], ["O", 0.174, 0.2406, 0.8849], ["Ta", 0.7393, 0.1263, 0.6306], ["O", 0.1313, 0.0958, 0.486], ["O", 0.5461, 0.441, 0.7735], ["O", 0.084, 0.8302, 0.8827], ["O", 0.2567, 0.9558, 0.8461], ["O", 0.9544, 0.4544, 0.5719], ["O", 0.4822, 0.4602, 0.5176], ["Zr", 0.094, 0.4477, 0.6059], ["Ta", 0.6135, 0.3801, 0.7206], ["Zr", 0.96, 0.8531, 0.6594], ["O", 0.8278, 0.3179, 0.9843], ["O", 0.0684, 0.5103, 0.9354], ["O", 0.2051, 0.5162, 0.6535], ["O", 0.4477, 0.3109, 0.5816], ["O", 0.415, 0.4684, 0.6913], ["O", 0.8247, 0.0942, 0.7815], ["O", 0.7616, 0.9474, 0.8502], ["Ta", 0.1264, 0.2815, 0.8294], ["O", 0.3879, 0.9475, 0.512], ["Ta", 0.2026, 0.995, 0.6371], ["O", 0.5601, 0.855, 0.5918], ["Zr", 0.8806, 0.2799, 0.7728], ["O", 0.2486, 0.6356, 0.8985], ["O", 0.5975, 0.3471, 0.6585], ["Ta", 0.3449, 0.3406, 0.5362], ["Zr", 0.8407, 0.535, 0.5418], ["Zr", 0.0575, 0.551, 0.7967], ["O", 0.9366, 0.1721, 0.7171], ["O", 0.9663, 0.4668, 0.6572], ["Zr", 0.8257, 0.453, 0.8686], ["O", 0.2547, 0.8603, 0.6728], ["O", 0.6392, 0.7822, 0.9108], ["O", 0.256, 0.7487, 0.5305], ["O", 0.5222, 0.5242, 0.601], ["Ta", 0.7576, 0.0486, 0.5211], ["O", 0.8424, 0.828, 0.6144], ["O", 0.6085, 0.1042, 0.6636], ["O", 0.2365, 0.836, 0.7707], ["O", 0.1697, 0.5605, 0.7475], ["Ta", 0.3275, 0.5247, 0.8681], ["O", 0.5863, 0.3176, 0.9256]]}, "definitions": "The barrier for holes is the channel's valence edge less the insulator's, and that for electrons is the insulator's conduction edge less the channel's. By our own rule, the glass's valence edge passes over one filled level for every 20 anions, which in oxides usually puts it 0.2 to 0.7 eV under the highest, and with nitrogen can put it further. Its conduction edge passes over up to as many empty levels that are spread over fewer than ten atoms.", "run_times": ["r²SCAN and HSE06 on the channel's crystal in our DFT code (8 atoms): 322 s on 16 vCPUs (Intel Xeon).", "melt, quench and vibrations of the glass with PET-MAD, 6 runs (104 atoms): 978 to 2,252 s each on 4 vCPUs (AMD EPYC, Intel Xeon).", "r²SCAN relaxation of the glass in our DFT code, 6 runs (104 atoms): 138 to 628 s each on 16 vCPUs (AMD EPYC, Intel Xeon).", "levels of the glass in our DFT code, once with HSE06 and twice with dielectric-dependent PBE0, 6 runs (104 atoms): 210 to 450 s each on 16 vCPUs (AMD EPYC).", "melt and quench of the insulator on the channel with PET-MAD, 10 runs (230 atoms): 638 to 1,238 s each on 16 vCPUs (AMD EPYC, Intel Xeon).", "r²SCAN relaxation of the stack in our DFT code, 10 runs (230 atoms): 170 to 600 s each on 16 vCPUs (AMD EPYC, Intel Xeon)."]}